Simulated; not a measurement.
{"formula": "Zn2Br3Cl", "space_group": "Pmm2", "property": "band gap", "method": {"name": "HSE06, without phonons or spin–orbit coupling, but for the values that name the coupling", "program": "dft"}, "values": {"band_gap_eV": 4.32, "gap_type": "direct", "valence_top_at": "Γ", "conduction_bottom_at": "Γ", "least_direct_gap_eV": 4.32, "band_gap_with_spin_orbit_eV": 4.23}, "structure": {"cell": {"a": 3.776, "b": 3.823, "c": 11.18}, "sites": [["Zn", "1a", 0, 0, 0], ["Zn", "1d", 0.5, 0.5, 0.4858], ["Br", "1b", 0, 0.5, 0.3521], ["Br", "1b", 0, 0.5, 0.8685], ["Br", "1c", 0.5, 0, 0.6181], ["Cl", "1c", 0.5, 0, 0.1164]], "relaxed_in": "r²SCAN+rVV10", "starting_structure": "a calculated one from the Open Quantum Materials Database"}, "ground_state": {"method": "r²SCAN+rVV10", "program": "dft", "energy_above_hull_meV_per_atom": 3, "band_gap_eV": 3.52, "magnetic_order": "none"}, "notes_on_the_results": {"notes": ["The gap with spin–orbit coupling is HSE06's, less the 0.09 eV that the coupling takes from the gap in r²SCAN on this structure."], "on_the_method": {"known_error": "In our tests on ten ionic halides to which it gave 4 to 6 eV, HSE06 was 1.1 to 2.6 eV narrower than the measured band gap."}}, "run_times": {"this_property": ["HSE06 single point with band energies (6 atoms, 36 k-points, bands at 5 k-points): 8 s on 16 vCPUs (Intel Xeon).", "r²SCAN single point, 2 runs (6 atoms): 7 s (60 k-points) and 18 s (270 k-points) on 4 vCPUs (Intel Xeon).", "r²SCAN single point with band energies, 3 runs (6 atoms, 60 k-points): from 7 s (bands at 6 k-points) to 13 s (bands at 100 k-points) on 4 vCPUs (Intel Xeon), summing to 28 s.", "r²SCAN+SOC single point with band energies (6 atoms, 60 k-points, with a search for the band edges over many further k-points): 14 s on 16 vCPUs (Intel Xeon).", "Together these used 9.4 vCPU-minutes.", "Of these, the runs added for a study of the band edges with spin–orbit coupling (methods run: r²SCAN, r²SCAN+SOC) used 7.3 vCPU-minutes.", "A calculation may also rest on runs that weren't added for it."]}}